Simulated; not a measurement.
{"formula": "Sr2AgRuO6", "space_group": "R3", "property": "Mössbauer parameters", "of": {"nucleus": "99Ru"}, "method": {"name": "r²SCAN", "program": "dft", "known_error": "In our tests its isomer shifts missed 11 measured ones by 0.06 mm/s on average, of a range of 1.9."}, "notes": ["The parameters are for atoms at rest. Velocities are for the γ ray of 89.4 keV. The coupling is eQVzz, for the excited level's tabulated quadrupole moment Q of +231 mb (Stone, IAEA, INDC(NDS)-0833, 2021).", "The hyperfine field rests on the calculated magnetic order, leaves out its orbital and dipolar parts, which can be as large, and isn't given as a value. In our tests on two oxides, with parallel spins, it was 0.9 and 2.9 times the measured one.", "The isomer shift is against Ru metal, from the density at the nucleus by a straight line that is fitted to the measured shifts of 11 sites. Four of those are complex ions, which we calculated in salts of our own choice. We haven't compared this nucleus's calculated couplings with measured ones.", "The gradients are those of the magnetic state, whose order, uneven filling of the orbitals or slight distortion can give a site a gradient or an asymmetry that the structure's symmetry forbids.", "The gradient at Ru depends on how its open d shell is filled, which spin–orbit coupling, left out here, can change. In our tests on four salts of Fe with nearly degenerate d orbitals, the splittings were mostly 1.6 to 3 times too large.", "The remaining notes are on the crystal's structure and ground state.", "r²SCAN can choose the wrong magnetic order, or give one to a crystal that really has none."], "caution": "The crystal's structure or ground state is in some doubt; see the notes after the results.", "values": {"sites": {"Ru": {"isomer_shift_mm_per_s": 0.24, "quadrupole_coupling_mm_per_s": -0.09, "Vzz_1e21_V_per_m2": -1.18, "asymmetry": 0, "Vzz_axis": "along c", "contact_hyperfine_field_T": null}}}, "structure": {"cell": {"a": 5.796, "c": 13.63}, "sites": [["Ag", "3a", 0, 0, 0], ["Sr", "3a", 0, 0, 0.2524], ["Sr", "3a", 0, 0, 0.7505], ["Ru", "3a", 0, 0, 0.5062], ["O", "9b", 0.0428, 0.6025, 0.2634], ["O", "9b", 0.1087, 0.353, 0.1032]], "relaxed_in": "r²SCAN", "starting_structure": "a calculated one from the Alexandria database"}, "ground_state": {"method": "r²SCAN", "program": "dft", "energy_above_hull_meV_per_atom": 71, "magnetic_order": "ferrimagnetic"}, "notes_on_the_results": {"notes": ["At Ru the calculation gives a contact hyperfine field of −40.0 T, counted as positive along the crystal's net spin moment.", "By Löwdin's projections, Ru's d orbitals hold 5.95 electrons, and dxy + dx²−y² − (dxz + dyz)/2 − dz² is −0.08, with z along the axis of Vzz. These counts move charge from anions to cations, so they compare only between sites with like neighbours, and to about 0.03 electron. A positive imbalance makes Vzz more positive, but uneven p orbitals, which aren't counted, often outweigh it.", "The remaining notes are on the crystal's structure and ground state.", "Without a U, the gap in r²SCAN of a compound with moments on an open d shell can be several times too narrow.", "The ground state leaves out spin–orbit coupling, which is strong on Ru, and can change or remove the moments, and with them the order and any gap."]}, "run_times": {"this_property": ["r²SCAN single point with electric field gradients (10 atoms, 7×7×7 k-mesh, spin-polarised): 19 s on 16 vCPUs (AMD EPYC).", "r²SCAN single point (10 atoms, 7×7×7 k-mesh, spin-polarised): 22 s on 16 vCPUs (AMD EPYC).", "Together these used 11 vCPU-minutes."]}}